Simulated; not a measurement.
{"series": "N, at the vacancy that O208 leaves in a stack of SiO₂ on Si(001) (model 3), and in stacks of the same bonding, by the channel's share of Ge", "what_changes": "the channel's share of Ge", "about": "These values are gathered from the members' own records, and the series may have further members that aren't given here. A pair of members is compared in the methods that have both. The methods disagree on it if two put it in opposite orders, each by more than any stated margin, and it's otherwise too close to tell if one is within that margin. Signs are counted likewise. A percentage is null where the mean size is within the margin. Agreement between methods doesn't show that they're right.", "quantities": [{"quantity": "the binding energy against the free atoms or radicals, in eV, with the Fermi level at mid-gap in the material that each member names", "methods_and_checks": [{"for": ["0%: a vacancy of O, with Si"], "about": "Plane-wave PAW DFT, with waves that fade out about a cutoff of 510 eV and end at 561, the one k-point (¼, ¼, ¼) and 0.01 eV of Gaussian smearing. The meta-GGA r²SCAN and the screened hybrid HSE06 each relaxed all the atoms, at a fixed lattice. The learned potential PET-MAD proposed the forms. Each defect is in its lowest held charge, and a group such as OH is whole unless a note says otherwise. A layer's band edges are calculated apart, in the same functional on a k-mesh, and lined up by the potential at its inner atoms. They are the bulk material's, and lack a thin layer's confinement, though a monolayer's are those of the lone sheet. A crystal's have r²SCAN's shift from spin–orbit coupling, which nothing else has, and a glass's lie in the tails of its bands. Against 10 measured activation energies of H₂'s reaction with dangling bonds and of the H's loss, with zero-point terms, HSE06 was 0.35 eV off on average (16% of their size). That missed our marks, but beat predicting no change between like cases. The others' mean misses were: HISS 0.36 eV (17%), r²SCAN 0.39 eV (18%). At the Si and Ge of a channel, its barriers counted from H₂ in the gas were on average 0.33 eV too low (21%), and its energies to free an H atom 0.48 eV too high (18%). Some of the measured barriers count from H₂ dissolved in the oxide, which could move that first error by 0.1 eV (6%) either way. Those are all in Si, SiGe, SiC or SiO₂, and no other material's, passivant's or step's energy was checked. r²SCAN's anharmonic X–H stretches were on average 2.6% from 12 measured ones, some of them on free surfaces. That failed our check, as it did no better between like cases than predicting no change. Against 10 measured levels of dangling bonds at Si and SiC under SiO₂, HSE06 was 0.58 eV off on average (28% of the gap). That failed our check, as it did no better between like cases than predicting no change. On Si its +1/0 levels were on average 0.31 eV too low (28%), and its 0/−1 levels 0.13 eV too high (12%). On SiC those of a C adatom over a second-layer C, which may not be the measured centre, were 2.01 eV too high (62%). Against 46 measured levels of main-group defects in bulk crystals, placed in the middle of such stacks' channels, HSE06 gave a value for 43, and was 0.13 eV off on average (7% of the gap). That missed our marks, but beat predicting no change between like cases. Against 24 measured levels of transition metals placed likewise, HSE06 was 0.18 eV off on average (13% of the gap). That passed our check. Against 9 measured levels in insulators, which are less surely assigned, HSE06 gave a value for 7, and was 0.54 eV off on average (8% of the insulator's calculated gap), mostly too low. That missed our marks, but beat predicting no change between like cases. Against 36 measured valence offsets at insulators, HSE06 was 0.73 eV off on average (36% of their size), mostly too low. That missed our marks, but beat predicting no change between like cases. HSE06's isotropic hyperfine couplings were a median of 22% from 9 measured ones. That missed our marks, but beat predicting no change between like cases. For SiO₂ on Si(001) (model 3), the HSE06 barrier for holes from Si into amorphous SiO₂, as a mean over its interfaces, is 0.69 eV (15%) under the median of 4 laboratories' measurements. For SiO₂ on Si(001) (model 3), the HSE06 barrier for electrons from the valence edge of Si into amorphous SiO₂, as a mean over its interfaces, is 0.55 eV (13%) under the median of 2 laboratories' measurements. On SiO₂ on Si(001) (model 3): The disorder of so small a cell leaves a built-in field of about 0.5 V/nm in the film, in HSE06, which shifts its levels with depth."}, {"for": ["25%: a vacancy of O, with Si₀.₇₅Ge₀.₂₅"], "about": "Plane-wave PAW DFT, with waves that fade out about a cutoff of 510 eV and end at 561, the one k-point (¼, ¼, ¼) and 0.01 eV of Gaussian smearing. The meta-GGA r²SCAN and the screened hybrid HSE06 each relaxed all the atoms, at a fixed lattice. The learned potential PET-MAD proposed the forms. Each defect is in its lowest held charge, and a group such as OH is whole unless a note says otherwise. A layer's band edges are calculated apart, in the same functional on a k-mesh, and lined up by the potential at its inner atoms. They are the bulk material's, and lack a thin layer's confinement, though a monolayer's are those of the lone sheet. A crystal's have r²SCAN's shift from spin–orbit coupling, which nothing else has, and a glass's lie in the tails of its bands. Against 10 measured activation energies of H₂'s reaction with dangling bonds and of the H's loss, with zero-point terms, HSE06 was 0.35 eV off on average (16% of their size). That missed our marks, but beat predicting no change between like cases. The others' mean misses were: HISS 0.36 eV (17%), r²SCAN 0.39 eV (18%). At the Si and Ge of a channel, its barriers counted from H₂ in the gas were on average 0.33 eV too low (21%), and its energies to free an H atom 0.48 eV too high (18%). Some of the measured barriers count from H₂ dissolved in the oxide, which could move that first error by 0.1 eV (6%) either way. Those are all in Si, SiGe, SiC or SiO₂, and no other material's, passivant's or step's energy was checked. r²SCAN's anharmonic X–H stretches were on average 2.6% from 12 measured ones, some of them on free surfaces. That failed our check, as it did no better between like cases than predicting no change. Against 10 measured levels of dangling bonds at Si and SiC under SiO₂, HSE06 was 0.58 eV off on average (28% of the gap). That failed our check, as it did no better between like cases than predicting no change. On Si its +1/0 levels were on average 0.31 eV too low (28%), and its 0/−1 levels 0.13 eV too high (12%). On SiC those of a C adatom over a second-layer C, which may not be the measured centre, were 2.01 eV too high (62%). Against 46 measured levels of main-group defects in bulk crystals, placed in the middle of such stacks' channels, HSE06 gave a value for 43, and was 0.13 eV off on average (7% of the gap). That missed our marks, but beat predicting no change between like cases. Against 24 measured levels of transition metals placed likewise, HSE06 was 0.18 eV off on average (13% of the gap). That passed our check. Against 9 measured levels in insulators, which are less surely assigned, HSE06 gave a value for 7, and was 0.54 eV off on average (8% of the insulator's calculated gap), mostly too low. That missed our marks, but beat predicting no change between like cases. Against 36 measured valence offsets at insulators, HSE06 was 0.73 eV off on average (36% of their size), mostly too low. That missed our marks, but beat predicting no change between like cases. HSE06's isotropic hyperfine couplings were a median of 22% from 9 measured ones. That missed our marks, but beat predicting no change between like cases. On SiO₂ on strained Si₀.₇₅Ge₀.₂₅(001): The disorder of so small a cell leaves a built-in field of about 0.5 V/nm in the film, in HSE06, which shifts its levels with depth. The alloy's order has two planes of pure Si and two of half Ge in turn, which a trend with depth will follow. The three planes beside interface 2 have no Ge."}, {"for": ["50%: a vacancy of O, with Si₀.₅Ge₀.₅"], "about": "Plane-wave PAW DFT, with waves that fade out about a cutoff of 510 eV and end at 561, the one k-point (¼, ¼, ¼) and 0.01 eV of Gaussian smearing. The meta-GGA r²SCAN and the screened hybrid HSE06 each relaxed all the atoms, at a fixed lattice. The learned potential PET-MAD proposed the forms. Each defect is in its lowest held charge, and a group such as OH is whole unless a note says otherwise. A layer's band edges are calculated apart, in the same functional on a k-mesh, and lined up by the potential at its inner atoms. They are the bulk material's, and lack a thin layer's confinement, though a monolayer's are those of the lone sheet. A crystal's have r²SCAN's shift from spin–orbit coupling, which nothing else has, and a glass's lie in the tails of its bands. Against 10 measured activation energies of H₂'s reaction with dangling bonds and of the H's loss, with zero-point terms, HSE06 was 0.35 eV off on average (16% of their size). That missed our marks, but beat predicting no change between like cases. The others' mean misses were: HISS 0.36 eV (17%), r²SCAN 0.39 eV (18%). At the Si and Ge of a channel, its barriers counted from H₂ in the gas were on average 0.33 eV too low (21%), and its energies to free an H atom 0.48 eV too high (18%). Some of the measured barriers count from H₂ dissolved in the oxide, which could move that first error by 0.1 eV (6%) either way. Those are all in Si, SiGe, SiC or SiO₂, and no other material's, passivant's or step's energy was checked. r²SCAN's anharmonic X–H stretches were on average 2.6% from 12 measured ones, some of them on free surfaces. That failed our check, as it did no better between like cases than predicting no change. Against 10 measured levels of dangling bonds at Si and SiC under SiO₂, HSE06 was 0.58 eV off on average (28% of the gap). That failed our check, as it did no better between like cases than predicting no change. On Si its +1/0 levels were on average 0.31 eV too low (28%), and its 0/−1 levels 0.13 eV too high (12%). On SiC those of a C adatom over a second-layer C, which may not be the measured centre, were 2.01 eV too high (62%). Against 46 measured levels of main-group defects in bulk crystals, placed in the middle of such stacks' channels, HSE06 gave a value for 43, and was 0.13 eV off on average (7% of the gap). That missed our marks, but beat predicting no change between like cases. Against 24 measured levels of transition metals placed likewise, HSE06 was 0.18 eV off on average (13% of the gap). That passed our check. Against 9 measured levels in insulators, which are less surely assigned, HSE06 gave a value for 7, and was 0.54 eV off on average (8% of the insulator's calculated gap), mostly too low. That missed our marks, but beat predicting no change between like cases. Against 36 measured valence offsets at insulators, HSE06 was 0.73 eV off on average (36% of their size), mostly too low. That missed our marks, but beat predicting no change between like cases. HSE06's isotropic hyperfine couplings were a median of 22% from 9 measured ones. That missed our marks, but beat predicting no change between like cases. For SiO₂ on strained Si₀.₅Ge₀.₅(001), the HSE06 barrier for electrons from Si₀.₅Ge₀.₅ into amorphous SiO₂, as a mean over its interfaces, is 0.70 eV (23%) under one laboratory's measurement. On SiO₂ on strained Si₀.₅Ge₀.₅(001): The disorder of so small a cell leaves a built-in field of about 0.5 V/nm in the film, in HSE06, which shifts its levels with depth."}], "members": [{"member": "0%: a vacancy of O, with Si", "note": "At mid-gap HSE06 has the charge 0 when bare, and −1 with the passivant. With the passivant: In HSE06 these atoms have left their sites in the clean stack, by up to 2.2 Å: in charge +1, N209. The energies and levels of such a charge include that rearrangement.", "HSE06": 5.71, "HISS": 5.73, "r²SCAN": 5.94}, {"member": "25%: a vacancy of O, with Si₀.₇₅Ge₀.₂₅", "note": "At mid-gap HSE06 has the charge 0 when bare, and −1 with the passivant. In HSE06's charge +1 the passivated vacancy has moved or spread, by the test that the bare one has. Such a charge's energies and levels include that rearrangement.", "HSE06": 5.99, "HISS": 5.83, "r²SCAN": 6.25}, {"member": "50%: a vacancy of O, with Si₀.₅Ge₀.₅", "note": "At mid-gap HSE06 has the charge 0 when bare, and −1 with the passivant.", "HSE06": 6.18, "HISS": 6.04, "r²SCAN": 6.44}], "agreement": {"margin": 0.05, "all methods": {"on_each_member's_sign": {"agree": 3, "disagree": 0}, "on_each_pair's_order": {"agree": 3, "disagree": 0}}, "HISS against HSE06": {"on_each_member's_sign": {"agree": 3, "disagree": 0}, "on_each_pair's_order": {"agree": 3, "disagree": 0}, "mean_difference": -0.0933, "mean_absolute_difference_as_percent_of_the_mean_size": 1.8, "mean_absolute_difference_in_changes_between_members_as_percent_of_their_mean_size": 38.3}, "r²SCAN against HSE06": {"on_each_member's_sign": {"agree": 3, "disagree": 0}, "on_each_pair's_order": {"agree": 3, "disagree": 0}, "mean_difference": 0.25, "mean_absolute_difference_as_percent_of_the_mean_size": 4.2, "mean_absolute_difference_in_changes_between_members_as_percent_of_their_mean_size": 6.4}}}, {"quantity": "the energy that passivation takes up, in eV, with atoms exchanged with their elements and the Fermi level at mid-gap in the material that each member names", "methods_and_checks": [{"for": ["0%: a vacancy of O, with Si"], "about": "Plane-wave PAW DFT, with waves that fade out about a cutoff of 510 eV and end at 561, the one k-point (¼, ¼, ¼) and 0.01 eV of Gaussian smearing. The meta-GGA r²SCAN and the screened hybrid HSE06 each relaxed all the atoms, at a fixed lattice. The learned potential PET-MAD proposed the forms. Each defect is in its lowest held charge, and a group such as OH is whole unless a note says otherwise. A layer's band edges are calculated apart, in the same functional on a k-mesh, and lined up by the potential at its inner atoms. They are the bulk material's, and lack a thin layer's confinement, though a monolayer's are those of the lone sheet. A crystal's have r²SCAN's shift from spin–orbit coupling, which nothing else has, and a glass's lie in the tails of its bands. Against 10 measured activation energies of H₂'s reaction with dangling bonds and of the H's loss, with zero-point terms, HSE06 was 0.35 eV off on average (16% of their size). That missed our marks, but beat predicting no change between like cases. The others' mean misses were: HISS 0.36 eV (17%), r²SCAN 0.39 eV (18%). At the Si and Ge of a channel, its barriers counted from H₂ in the gas were on average 0.33 eV too low (21%), and its energies to free an H atom 0.48 eV too high (18%). Some of the measured barriers count from H₂ dissolved in the oxide, which could move that first error by 0.1 eV (6%) either way. Those are all in Si, SiGe, SiC or SiO₂, and no other material's, passivant's or step's energy was checked. r²SCAN's anharmonic X–H stretches were on average 2.6% from 12 measured ones, some of them on free surfaces. That failed our check, as it did no better between like cases than predicting no change. Against 10 measured levels of dangling bonds at Si and SiC under SiO₂, HSE06 was 0.58 eV off on average (28% of the gap). That failed our check, as it did no better between like cases than predicting no change. On Si its +1/0 levels were on average 0.31 eV too low (28%), and its 0/−1 levels 0.13 eV too high (12%). On SiC those of a C adatom over a second-layer C, which may not be the measured centre, were 2.01 eV too high (62%). Against 46 measured levels of main-group defects in bulk crystals, placed in the middle of such stacks' channels, HSE06 gave a value for 43, and was 0.13 eV off on average (7% of the gap). That missed our marks, but beat predicting no change between like cases. Against 24 measured levels of transition metals placed likewise, HSE06 was 0.18 eV off on average (13% of the gap). That passed our check. Against 9 measured levels in insulators, which are less surely assigned, HSE06 gave a value for 7, and was 0.54 eV off on average (8% of the insulator's calculated gap), mostly too low. That missed our marks, but beat predicting no change between like cases. Against 36 measured valence offsets at insulators, HSE06 was 0.73 eV off on average (36% of their size), mostly too low. That missed our marks, but beat predicting no change between like cases. HSE06's isotropic hyperfine couplings were a median of 22% from 9 measured ones. That missed our marks, but beat predicting no change between like cases. For SiO₂ on Si(001) (model 3), the HSE06 barrier for holes from Si into amorphous SiO₂, as a mean over its interfaces, is 0.69 eV (15%) under the median of 4 laboratories' measurements. For SiO₂ on Si(001) (model 3), the HSE06 barrier for electrons from the valence edge of Si into amorphous SiO₂, as a mean over its interfaces, is 0.55 eV (13%) under the median of 2 laboratories' measurements. On SiO₂ on Si(001) (model 3): The disorder of so small a cell leaves a built-in field of about 0.5 V/nm in the film, in HSE06, which shifts its levels with depth."}, {"for": ["25%: a vacancy of O, with Si₀.₇₅Ge₀.₂₅"], "about": "Plane-wave PAW DFT, with waves that fade out about a cutoff of 510 eV and end at 561, the one k-point (¼, ¼, ¼) and 0.01 eV of Gaussian smearing. The meta-GGA r²SCAN and the screened hybrid HSE06 each relaxed all the atoms, at a fixed lattice. The learned potential PET-MAD proposed the forms. Each defect is in its lowest held charge, and a group such as OH is whole unless a note says otherwise. A layer's band edges are calculated apart, in the same functional on a k-mesh, and lined up by the potential at its inner atoms. They are the bulk material's, and lack a thin layer's confinement, though a monolayer's are those of the lone sheet. A crystal's have r²SCAN's shift from spin–orbit coupling, which nothing else has, and a glass's lie in the tails of its bands. Against 10 measured activation energies of H₂'s reaction with dangling bonds and of the H's loss, with zero-point terms, HSE06 was 0.35 eV off on average (16% of their size). That missed our marks, but beat predicting no change between like cases. The others' mean misses were: HISS 0.36 eV (17%), r²SCAN 0.39 eV (18%). At the Si and Ge of a channel, its barriers counted from H₂ in the gas were on average 0.33 eV too low (21%), and its energies to free an H atom 0.48 eV too high (18%). Some of the measured barriers count from H₂ dissolved in the oxide, which could move that first error by 0.1 eV (6%) either way. Those are all in Si, SiGe, SiC or SiO₂, and no other material's, passivant's or step's energy was checked. r²SCAN's anharmonic X–H stretches were on average 2.6% from 12 measured ones, some of them on free surfaces. That failed our check, as it did no better between like cases than predicting no change. Against 10 measured levels of dangling bonds at Si and SiC under SiO₂, HSE06 was 0.58 eV off on average (28% of the gap). That failed our check, as it did no better between like cases than predicting no change. On Si its +1/0 levels were on average 0.31 eV too low (28%), and its 0/−1 levels 0.13 eV too high (12%). On SiC those of a C adatom over a second-layer C, which may not be the measured centre, were 2.01 eV too high (62%). Against 46 measured levels of main-group defects in bulk crystals, placed in the middle of such stacks' channels, HSE06 gave a value for 43, and was 0.13 eV off on average (7% of the gap). That missed our marks, but beat predicting no change between like cases. Against 24 measured levels of transition metals placed likewise, HSE06 was 0.18 eV off on average (13% of the gap). That passed our check. Against 9 measured levels in insulators, which are less surely assigned, HSE06 gave a value for 7, and was 0.54 eV off on average (8% of the insulator's calculated gap), mostly too low. That missed our marks, but beat predicting no change between like cases. Against 36 measured valence offsets at insulators, HSE06 was 0.73 eV off on average (36% of their size), mostly too low. That missed our marks, but beat predicting no change between like cases. HSE06's isotropic hyperfine couplings were a median of 22% from 9 measured ones. That missed our marks, but beat predicting no change between like cases. On SiO₂ on strained Si₀.₇₅Ge₀.₂₅(001): The disorder of so small a cell leaves a built-in field of about 0.5 V/nm in the film, in HSE06, which shifts its levels with depth. The alloy's order has two planes of pure Si and two of half Ge in turn, which a trend with depth will follow. The three planes beside interface 2 have no Ge."}, {"for": ["50%: a vacancy of O, with Si₀.₅Ge₀.₅"], "about": "Plane-wave PAW DFT, with waves that fade out about a cutoff of 510 eV and end at 561, the one k-point (¼, ¼, ¼) and 0.01 eV of Gaussian smearing. The meta-GGA r²SCAN and the screened hybrid HSE06 each relaxed all the atoms, at a fixed lattice. The learned potential PET-MAD proposed the forms. Each defect is in its lowest held charge, and a group such as OH is whole unless a note says otherwise. A layer's band edges are calculated apart, in the same functional on a k-mesh, and lined up by the potential at its inner atoms. They are the bulk material's, and lack a thin layer's confinement, though a monolayer's are those of the lone sheet. A crystal's have r²SCAN's shift from spin–orbit coupling, which nothing else has, and a glass's lie in the tails of its bands. Against 10 measured activation energies of H₂'s reaction with dangling bonds and of the H's loss, with zero-point terms, HSE06 was 0.35 eV off on average (16% of their size). That missed our marks, but beat predicting no change between like cases. The others' mean misses were: HISS 0.36 eV (17%), r²SCAN 0.39 eV (18%). At the Si and Ge of a channel, its barriers counted from H₂ in the gas were on average 0.33 eV too low (21%), and its energies to free an H atom 0.48 eV too high (18%). Some of the measured barriers count from H₂ dissolved in the oxide, which could move that first error by 0.1 eV (6%) either way. Those are all in Si, SiGe, SiC or SiO₂, and no other material's, passivant's or step's energy was checked. r²SCAN's anharmonic X–H stretches were on average 2.6% from 12 measured ones, some of them on free surfaces. That failed our check, as it did no better between like cases than predicting no change. Against 10 measured levels of dangling bonds at Si and SiC under SiO₂, HSE06 was 0.58 eV off on average (28% of the gap). That failed our check, as it did no better between like cases than predicting no change. On Si its +1/0 levels were on average 0.31 eV too low (28%), and its 0/−1 levels 0.13 eV too high (12%). On SiC those of a C adatom over a second-layer C, which may not be the measured centre, were 2.01 eV too high (62%). Against 46 measured levels of main-group defects in bulk crystals, placed in the middle of such stacks' channels, HSE06 gave a value for 43, and was 0.13 eV off on average (7% of the gap). That missed our marks, but beat predicting no change between like cases. Against 24 measured levels of transition metals placed likewise, HSE06 was 0.18 eV off on average (13% of the gap). That passed our check. Against 9 measured levels in insulators, which are less surely assigned, HSE06 gave a value for 7, and was 0.54 eV off on average (8% of the insulator's calculated gap), mostly too low. That missed our marks, but beat predicting no change between like cases. Against 36 measured valence offsets at insulators, HSE06 was 0.73 eV off on average (36% of their size), mostly too low. That missed our marks, but beat predicting no change between like cases. HSE06's isotropic hyperfine couplings were a median of 22% from 9 measured ones. That missed our marks, but beat predicting no change between like cases. For SiO₂ on strained Si₀.₅Ge₀.₅(001), the HSE06 barrier for electrons from Si₀.₅Ge₀.₅ into amorphous SiO₂, as a mean over its interfaces, is 0.70 eV (23%) under one laboratory's measurement. On SiO₂ on strained Si₀.₅Ge₀.₅(001): The disorder of so small a cell leaves a built-in field of about 0.5 V/nm in the film, in HSE06, which shifts its levels with depth."}], "members": [{"member": "0%: a vacancy of O, with Si", "note": "At mid-gap HSE06 has the charge 0 when bare, and −1 with the passivant. With the passivant: In HSE06 these atoms have left their sites in the clean stack, by up to 2.2 Å: in charge +1, N209. The energies and levels of such a charge include that rearrangement.", "HSE06": -0.81, "HISS": -1.04, "r²SCAN": -1.15}, {"member": "25%: a vacancy of O, with Si₀.₇₅Ge₀.₂₅", "note": "At mid-gap HSE06 has the charge 0 when bare, and −1 with the passivant. In HSE06's charge +1 the passivated vacancy has moved or spread, by the test that the bare one has. Such a charge's energies and levels include that rearrangement.", "HSE06": -1.08, "HISS": -1.14, "r²SCAN": -1.46}, {"member": "50%: a vacancy of O, with Si₀.₅Ge₀.₅", "note": "At mid-gap HSE06 has the charge 0 when bare, and −1 with the passivant.", "HSE06": -1.28, "HISS": -1.35, "r²SCAN": -1.65}], "agreement": {"margin": 0.05, "all methods": {"on_each_member's_sign": {"agree": 3, "disagree": 0}, "on_each_pair's_order": {"agree": 3, "disagree": 0}}, "HISS against HSE06": {"on_each_member's_sign": {"agree": 3, "disagree": 0}, "on_each_pair's_order": {"agree": 3, "disagree": 0}, "mean_difference": -0.12, "mean_absolute_difference_as_percent_of_the_mean_size": 11.4, "mean_absolute_difference_in_changes_between_members_as_percent_of_their_mean_size": 36.2}, "r²SCAN against HSE06": {"on_each_member's_sign": {"agree": 3, "disagree": 0}, "on_each_pair's_order": {"agree": 3, "disagree": 0}, "mean_difference": -0.363, "mean_absolute_difference_as_percent_of_the_mean_size": 34.4, "mean_absolute_difference_in_changes_between_members_as_percent_of_their_mean_size": 8.5}}}, {"quantity": "the level +1/0 with the passivant, in eV over the valence edge of the material that each member names", "methods_and_checks": [{"for": ["0%: a vacancy of O, with Si"], "about": "Plane-wave PAW DFT, with waves that fade out about a cutoff of 510 eV and end at 561, the one k-point (¼, ¼, ¼) and 0.01 eV of Gaussian smearing. The meta-GGA r²SCAN and the screened hybrid HSE06 each relaxed all the atoms, at a fixed lattice. The learned potential PET-MAD proposed the forms. Each defect is in its lowest held charge, and a group such as OH is whole unless a note says otherwise. A layer's band edges are calculated apart, in the same functional on a k-mesh, and lined up by the potential at its inner atoms. They are the bulk material's, and lack a thin layer's confinement, though a monolayer's are those of the lone sheet. A crystal's have r²SCAN's shift from spin–orbit coupling, which nothing else has, and a glass's lie in the tails of its bands. Against 10 measured activation energies of H₂'s reaction with dangling bonds and of the H's loss, with zero-point terms, HSE06 was 0.35 eV off on average (16% of their size). That missed our marks, but beat predicting no change between like cases. The others' mean misses were: HISS 0.36 eV (17%), r²SCAN 0.39 eV (18%). At the Si and Ge of a channel, its barriers counted from H₂ in the gas were on average 0.33 eV too low (21%), and its energies to free an H atom 0.48 eV too high (18%). Some of the measured barriers count from H₂ dissolved in the oxide, which could move that first error by 0.1 eV (6%) either way. Those are all in Si, SiGe, SiC or SiO₂, and no other material's, passivant's or step's energy was checked. r²SCAN's anharmonic X–H stretches were on average 2.6% from 12 measured ones, some of them on free surfaces. That failed our check, as it did no better between like cases than predicting no change. Against 10 measured levels of dangling bonds at Si and SiC under SiO₂, HSE06 was 0.58 eV off on average (28% of the gap). That failed our check, as it did no better between like cases than predicting no change. On Si its +1/0 levels were on average 0.31 eV too low (28%), and its 0/−1 levels 0.13 eV too high (12%). On SiC those of a C adatom over a second-layer C, which may not be the measured centre, were 2.01 eV too high (62%). Against 46 measured levels of main-group defects in bulk crystals, placed in the middle of such stacks' channels, HSE06 gave a value for 43, and was 0.13 eV off on average (7% of the gap). That missed our marks, but beat predicting no change between like cases. Against 24 measured levels of transition metals placed likewise, HSE06 was 0.18 eV off on average (13% of the gap). That passed our check. Against 9 measured levels in insulators, which are less surely assigned, HSE06 gave a value for 7, and was 0.54 eV off on average (8% of the insulator's calculated gap), mostly too low. That missed our marks, but beat predicting no change between like cases. Against 36 measured valence offsets at insulators, HSE06 was 0.73 eV off on average (36% of their size), mostly too low. That missed our marks, but beat predicting no change between like cases. HSE06's isotropic hyperfine couplings were a median of 22% from 9 measured ones. That missed our marks, but beat predicting no change between like cases. For SiO₂ on Si(001) (model 3), the HSE06 barrier for holes from Si into amorphous SiO₂, as a mean over its interfaces, is 0.69 eV (15%) under the median of 4 laboratories' measurements. For SiO₂ on Si(001) (model 3), the HSE06 barrier for electrons from the valence edge of Si into amorphous SiO₂, as a mean over its interfaces, is 0.55 eV (13%) under the median of 2 laboratories' measurements. On SiO₂ on Si(001) (model 3): The disorder of so small a cell leaves a built-in field of about 0.5 V/nm in the film, in HSE06, which shifts its levels with depth."}, {"for": ["25%: a vacancy of O, with Si₀.₇₅Ge₀.₂₅"], "about": "Plane-wave PAW DFT, with waves that fade out about a cutoff of 510 eV and end at 561, the one k-point (¼, ¼, ¼) and 0.01 eV of Gaussian smearing. The meta-GGA r²SCAN and the screened hybrid HSE06 each relaxed all the atoms, at a fixed lattice. The learned potential PET-MAD proposed the forms. Each defect is in its lowest held charge, and a group such as OH is whole unless a note says otherwise. A layer's band edges are calculated apart, in the same functional on a k-mesh, and lined up by the potential at its inner atoms. They are the bulk material's, and lack a thin layer's confinement, though a monolayer's are those of the lone sheet. A crystal's have r²SCAN's shift from spin–orbit coupling, which nothing else has, and a glass's lie in the tails of its bands. Against 10 measured activation energies of H₂'s reaction with dangling bonds and of the H's loss, with zero-point terms, HSE06 was 0.35 eV off on average (16% of their size). That missed our marks, but beat predicting no change between like cases. The others' mean misses were: HISS 0.36 eV (17%), r²SCAN 0.39 eV (18%). At the Si and Ge of a channel, its barriers counted from H₂ in the gas were on average 0.33 eV too low (21%), and its energies to free an H atom 0.48 eV too high (18%). Some of the measured barriers count from H₂ dissolved in the oxide, which could move that first error by 0.1 eV (6%) either way. Those are all in Si, SiGe, SiC or SiO₂, and no other material's, passivant's or step's energy was checked. r²SCAN's anharmonic X–H stretches were on average 2.6% from 12 measured ones, some of them on free surfaces. That failed our check, as it did no better between like cases than predicting no change. Against 10 measured levels of dangling bonds at Si and SiC under SiO₂, HSE06 was 0.58 eV off on average (28% of the gap). That failed our check, as it did no better between like cases than predicting no change. On Si its +1/0 levels were on average 0.31 eV too low (28%), and its 0/−1 levels 0.13 eV too high (12%). On SiC those of a C adatom over a second-layer C, which may not be the measured centre, were 2.01 eV too high (62%). Against 46 measured levels of main-group defects in bulk crystals, placed in the middle of such stacks' channels, HSE06 gave a value for 43, and was 0.13 eV off on average (7% of the gap). That missed our marks, but beat predicting no change between like cases. Against 24 measured levels of transition metals placed likewise, HSE06 was 0.18 eV off on average (13% of the gap). That passed our check. Against 9 measured levels in insulators, which are less surely assigned, HSE06 gave a value for 7, and was 0.54 eV off on average (8% of the insulator's calculated gap), mostly too low. That missed our marks, but beat predicting no change between like cases. Against 36 measured valence offsets at insulators, HSE06 was 0.73 eV off on average (36% of their size), mostly too low. That missed our marks, but beat predicting no change between like cases. HSE06's isotropic hyperfine couplings were a median of 22% from 9 measured ones. That missed our marks, but beat predicting no change between like cases. On SiO₂ on strained Si₀.₇₅Ge₀.₂₅(001): The disorder of so small a cell leaves a built-in field of about 0.5 V/nm in the film, in HSE06, which shifts its levels with depth. The alloy's order has two planes of pure Si and two of half Ge in turn, which a trend with depth will follow. The three planes beside interface 2 have no Ge."}], "members": [{"member": "0%: a vacancy of O, with Si", "note": "In HSE06 these two charges are never the lowest together. With the passivant: In HSE06 these atoms have left their sites in the clean stack, by up to 2.2 Å: in charge +1, N209. The energies and levels of such a charge include that rearrangement.", "HSE06": 0.75, "HISS": 0.99, "TASK": 0.27, "r²SCAN": 0.33}, {"member": "25%: a vacancy of O, with Si₀.₇₅Ge₀.₂₅", "note": "In HSE06 these two charges are never the lowest together. In HSE06's charge +1 the passivated vacancy has moved or spread, by the test that the bare one has. Such a charge's energies and levels include that rearrangement.", "HSE06": 0.3, "HISS": 0.38, "TASK": -0.1, "r²SCAN": -0.06}], "agreement": {"margin": 0.05, "HISS against HSE06": {"on_each_member's_sign": {"agree": 2, "disagree": 0}, "on_each_pair's_order": {"agree": 1, "disagree": 0}, "mean_difference": 0.16, "mean_absolute_difference_as_percent_of_the_mean_size": 30.5, "mean_absolute_difference_in_changes_between_members_as_percent_of_their_mean_size": 35.6}, "TASK against HSE06": {"on_each_member's_sign": {"agree": 1, "disagree": 1}, "on_each_pair's_order": {"agree": 1, "disagree": 0}, "mean_difference": -0.44, "mean_absolute_difference_as_percent_of_the_mean_size": 83.8, "mean_absolute_difference_in_changes_between_members_as_percent_of_their_mean_size": 17.8}, "r²SCAN against HSE06": {"on_each_member's_sign": {"agree": 1, "disagree": 1}, "on_each_pair's_order": {"agree": 1, "disagree": 0}, "mean_difference": -0.39, "mean_absolute_difference_as_percent_of_the_mean_size": 74.3, "mean_absolute_difference_in_changes_between_members_as_percent_of_their_mean_size": 13.3}}}, {"quantity": "the level +1/−1 with the passivant, in eV over the valence edge of the material that each member names", "methods_and_checks": [{"for": ["0%: a vacancy of O, with Si"], "about": "Plane-wave PAW DFT, with waves that fade out about a cutoff of 510 eV and end at 561, the one k-point (¼, ¼, ¼) and 0.01 eV of Gaussian smearing. The meta-GGA r²SCAN and the screened hybrid HSE06 each relaxed all the atoms, at a fixed lattice. The learned potential PET-MAD proposed the forms. Each defect is in its lowest held charge, and a group such as OH is whole unless a note says otherwise. A layer's band edges are calculated apart, in the same functional on a k-mesh, and lined up by the potential at its inner atoms. They are the bulk material's, and lack a thin layer's confinement, though a monolayer's are those of the lone sheet. A crystal's have r²SCAN's shift from spin–orbit coupling, which nothing else has, and a glass's lie in the tails of its bands. Against 10 measured activation energies of H₂'s reaction with dangling bonds and of the H's loss, with zero-point terms, HSE06 was 0.35 eV off on average (16% of their size). That missed our marks, but beat predicting no change between like cases. The others' mean misses were: HISS 0.36 eV (17%), r²SCAN 0.39 eV (18%). At the Si and Ge of a channel, its barriers counted from H₂ in the gas were on average 0.33 eV too low (21%), and its energies to free an H atom 0.48 eV too high (18%). Some of the measured barriers count from H₂ dissolved in the oxide, which could move that first error by 0.1 eV (6%) either way. Those are all in Si, SiGe, SiC or SiO₂, and no other material's, passivant's or step's energy was checked. r²SCAN's anharmonic X–H stretches were on average 2.6% from 12 measured ones, some of them on free surfaces. That failed our check, as it did no better between like cases than predicting no change. Against 10 measured levels of dangling bonds at Si and SiC under SiO₂, HSE06 was 0.58 eV off on average (28% of the gap). That failed our check, as it did no better between like cases than predicting no change. On Si its +1/0 levels were on average 0.31 eV too low (28%), and its 0/−1 levels 0.13 eV too high (12%). On SiC those of a C adatom over a second-layer C, which may not be the measured centre, were 2.01 eV too high (62%). Against 46 measured levels of main-group defects in bulk crystals, placed in the middle of such stacks' channels, HSE06 gave a value for 43, and was 0.13 eV off on average (7% of the gap). That missed our marks, but beat predicting no change between like cases. Against 24 measured levels of transition metals placed likewise, HSE06 was 0.18 eV off on average (13% of the gap). That passed our check. Against 9 measured levels in insulators, which are less surely assigned, HSE06 gave a value for 7, and was 0.54 eV off on average (8% of the insulator's calculated gap), mostly too low. That missed our marks, but beat predicting no change between like cases. Against 36 measured valence offsets at insulators, HSE06 was 0.73 eV off on average (36% of their size), mostly too low. That missed our marks, but beat predicting no change between like cases. HSE06's isotropic hyperfine couplings were a median of 22% from 9 measured ones. That missed our marks, but beat predicting no change between like cases. For SiO₂ on Si(001) (model 3), the HSE06 barrier for holes from Si into amorphous SiO₂, as a mean over its interfaces, is 0.69 eV (15%) under the median of 4 laboratories' measurements. For SiO₂ on Si(001) (model 3), the HSE06 barrier for electrons from the valence edge of Si into amorphous SiO₂, as a mean over its interfaces, is 0.55 eV (13%) under the median of 2 laboratories' measurements. On SiO₂ on Si(001) (model 3): The disorder of so small a cell leaves a built-in field of about 0.5 V/nm in the film, in HSE06, which shifts its levels with depth."}, {"for": ["25%: a vacancy of O, with Si₀.₇₅Ge₀.₂₅"], "about": "Plane-wave PAW DFT, with waves that fade out about a cutoff of 510 eV and end at 561, the one k-point (¼, ¼, ¼) and 0.01 eV of Gaussian smearing. The meta-GGA r²SCAN and the screened hybrid HSE06 each relaxed all the atoms, at a fixed lattice. The learned potential PET-MAD proposed the forms. Each defect is in its lowest held charge, and a group such as OH is whole unless a note says otherwise. A layer's band edges are calculated apart, in the same functional on a k-mesh, and lined up by the potential at its inner atoms. They are the bulk material's, and lack a thin layer's confinement, though a monolayer's are those of the lone sheet. A crystal's have r²SCAN's shift from spin–orbit coupling, which nothing else has, and a glass's lie in the tails of its bands. Against 10 measured activation energies of H₂'s reaction with dangling bonds and of the H's loss, with zero-point terms, HSE06 was 0.35 eV off on average (16% of their size). That missed our marks, but beat predicting no change between like cases. The others' mean misses were: HISS 0.36 eV (17%), r²SCAN 0.39 eV (18%). At the Si and Ge of a channel, its barriers counted from H₂ in the gas were on average 0.33 eV too low (21%), and its energies to free an H atom 0.48 eV too high (18%). Some of the measured barriers count from H₂ dissolved in the oxide, which could move that first error by 0.1 eV (6%) either way. Those are all in Si, SiGe, SiC or SiO₂, and no other material's, passivant's or step's energy was checked. r²SCAN's anharmonic X–H stretches were on average 2.6% from 12 measured ones, some of them on free surfaces. That failed our check, as it did no better between like cases than predicting no change. Against 10 measured levels of dangling bonds at Si and SiC under SiO₂, HSE06 was 0.58 eV off on average (28% of the gap). That failed our check, as it did no better between like cases than predicting no change. On Si its +1/0 levels were on average 0.31 eV too low (28%), and its 0/−1 levels 0.13 eV too high (12%). On SiC those of a C adatom over a second-layer C, which may not be the measured centre, were 2.01 eV too high (62%). Against 46 measured levels of main-group defects in bulk crystals, placed in the middle of such stacks' channels, HSE06 gave a value for 43, and was 0.13 eV off on average (7% of the gap). That missed our marks, but beat predicting no change between like cases. Against 24 measured levels of transition metals placed likewise, HSE06 was 0.18 eV off on average (13% of the gap). That passed our check. Against 9 measured levels in insulators, which are less surely assigned, HSE06 gave a value for 7, and was 0.54 eV off on average (8% of the insulator's calculated gap), mostly too low. That missed our marks, but beat predicting no change between like cases. Against 36 measured valence offsets at insulators, HSE06 was 0.73 eV off on average (36% of their size), mostly too low. That missed our marks, but beat predicting no change between like cases. HSE06's isotropic hyperfine couplings were a median of 22% from 9 measured ones. That missed our marks, but beat predicting no change between like cases. On SiO₂ on strained Si₀.₇₅Ge₀.₂₅(001): The disorder of so small a cell leaves a built-in field of about 0.5 V/nm in the film, in HSE06, which shifts its levels with depth. The alloy's order has two planes of pure Si and two of half Ge in turn, which a trend with depth will follow. The three planes beside interface 2 have no Ge."}], "members": [{"member": "0%: a vacancy of O, with Si", "note": "With the passivant: In HSE06 these atoms have left their sites in the clean stack, by up to 2.2 Å: in charge +1, N209. The energies and levels of such a charge include that rearrangement.", "HSE06": 0.56, "HISS": 0.75, "TASK": 0.21, "r²SCAN": 0.26}, {"member": "25%: a vacancy of O, with Si₀.₇₅Ge₀.₂₅", "note": "In HSE06's charge +1 the passivated vacancy has moved or spread, by the test that the bare one has. Such a charge's energies and levels include that rearrangement.", "HSE06": 0.18, "HISS": 0.33, "TASK": -0.18, "r²SCAN": -0.09}], "agreement": {"margin": 0.05, "HISS against HSE06": {"on_each_member's_sign": {"agree": 2, "disagree": 0}, "on_each_pair's_order": {"agree": 1, "disagree": 0}, "mean_difference": 0.17, "mean_absolute_difference_as_percent_of_the_mean_size": 45.9, "mean_absolute_difference_in_changes_between_members_as_percent_of_their_mean_size": 10.5}, "TASK against HSE06": {"on_each_member's_sign": {"agree": 1, "disagree": 1}, "on_each_pair's_order": {"agree": 1, "disagree": 0}, "mean_difference": -0.355, "mean_absolute_difference_as_percent_of_the_mean_size": 95.9, "mean_absolute_difference_in_changes_between_members_as_percent_of_their_mean_size": 2.6}, "r²SCAN against HSE06": {"on_each_member's_sign": {"agree": 1, "disagree": 1}, "on_each_pair's_order": {"agree": 1, "disagree": 0}, "mean_difference": -0.285, "mean_absolute_difference_as_percent_of_the_mean_size": 77.0, "mean_absolute_difference_in_changes_between_members_as_percent_of_their_mean_size": 7.9}}}, {"quantity": "the level 0/−1 with the passivant, in eV over the valence edge of the material that each member names", "methods_and_checks": [{"for": ["0%: a vacancy of O, with Si"], "about": "Plane-wave PAW DFT, with waves that fade out about a cutoff of 510 eV and end at 561, the one k-point (¼, ¼, ¼) and 0.01 eV of Gaussian smearing. The meta-GGA r²SCAN and the screened hybrid HSE06 each relaxed all the atoms, at a fixed lattice. The learned potential PET-MAD proposed the forms. Each defect is in its lowest held charge, and a group such as OH is whole unless a note says otherwise. A layer's band edges are calculated apart, in the same functional on a k-mesh, and lined up by the potential at its inner atoms. They are the bulk material's, and lack a thin layer's confinement, though a monolayer's are those of the lone sheet. A crystal's have r²SCAN's shift from spin–orbit coupling, which nothing else has, and a glass's lie in the tails of its bands. Against 10 measured activation energies of H₂'s reaction with dangling bonds and of the H's loss, with zero-point terms, HSE06 was 0.35 eV off on average (16% of their size). That missed our marks, but beat predicting no change between like cases. The others' mean misses were: HISS 0.36 eV (17%), r²SCAN 0.39 eV (18%). At the Si and Ge of a channel, its barriers counted from H₂ in the gas were on average 0.33 eV too low (21%), and its energies to free an H atom 0.48 eV too high (18%). Some of the measured barriers count from H₂ dissolved in the oxide, which could move that first error by 0.1 eV (6%) either way. Those are all in Si, SiGe, SiC or SiO₂, and no other material's, passivant's or step's energy was checked. r²SCAN's anharmonic X–H stretches were on average 2.6% from 12 measured ones, some of them on free surfaces. That failed our check, as it did no better between like cases than predicting no change. Against 10 measured levels of dangling bonds at Si and SiC under SiO₂, HSE06 was 0.58 eV off on average (28% of the gap). That failed our check, as it did no better between like cases than predicting no change. On Si its +1/0 levels were on average 0.31 eV too low (28%), and its 0/−1 levels 0.13 eV too high (12%). On SiC those of a C adatom over a second-layer C, which may not be the measured centre, were 2.01 eV too high (62%). Against 46 measured levels of main-group defects in bulk crystals, placed in the middle of such stacks' channels, HSE06 gave a value for 43, and was 0.13 eV off on average (7% of the gap). That missed our marks, but beat predicting no change between like cases. Against 24 measured levels of transition metals placed likewise, HSE06 was 0.18 eV off on average (13% of the gap). That passed our check. Against 9 measured levels in insulators, which are less surely assigned, HSE06 gave a value for 7, and was 0.54 eV off on average (8% of the insulator's calculated gap), mostly too low. That missed our marks, but beat predicting no change between like cases. Against 36 measured valence offsets at insulators, HSE06 was 0.73 eV off on average (36% of their size), mostly too low. That missed our marks, but beat predicting no change between like cases. HSE06's isotropic hyperfine couplings were a median of 22% from 9 measured ones. That missed our marks, but beat predicting no change between like cases. For SiO₂ on Si(001) (model 3), the HSE06 barrier for holes from Si into amorphous SiO₂, as a mean over its interfaces, is 0.69 eV (15%) under the median of 4 laboratories' measurements. For SiO₂ on Si(001) (model 3), the HSE06 barrier for electrons from the valence edge of Si into amorphous SiO₂, as a mean over its interfaces, is 0.55 eV (13%) under the median of 2 laboratories' measurements. On SiO₂ on Si(001) (model 3): The disorder of so small a cell leaves a built-in field of about 0.5 V/nm in the film, in HSE06, which shifts its levels with depth."}, {"for": ["25%: a vacancy of O, with Si₀.₇₅Ge₀.₂₅"], "about": "Plane-wave PAW DFT, with waves that fade out about a cutoff of 510 eV and end at 561, the one k-point (¼, ¼, ¼) and 0.01 eV of Gaussian smearing. The meta-GGA r²SCAN and the screened hybrid HSE06 each relaxed all the atoms, at a fixed lattice. The learned potential PET-MAD proposed the forms. Each defect is in its lowest held charge, and a group such as OH is whole unless a note says otherwise. A layer's band edges are calculated apart, in the same functional on a k-mesh, and lined up by the potential at its inner atoms. They are the bulk material's, and lack a thin layer's confinement, though a monolayer's are those of the lone sheet. A crystal's have r²SCAN's shift from spin–orbit coupling, which nothing else has, and a glass's lie in the tails of its bands. Against 10 measured activation energies of H₂'s reaction with dangling bonds and of the H's loss, with zero-point terms, HSE06 was 0.35 eV off on average (16% of their size). That missed our marks, but beat predicting no change between like cases. The others' mean misses were: HISS 0.36 eV (17%), r²SCAN 0.39 eV (18%). At the Si and Ge of a channel, its barriers counted from H₂ in the gas were on average 0.33 eV too low (21%), and its energies to free an H atom 0.48 eV too high (18%). Some of the measured barriers count from H₂ dissolved in the oxide, which could move that first error by 0.1 eV (6%) either way. Those are all in Si, SiGe, SiC or SiO₂, and no other material's, passivant's or step's energy was checked. r²SCAN's anharmonic X–H stretches were on average 2.6% from 12 measured ones, some of them on free surfaces. That failed our check, as it did no better between like cases than predicting no change. Against 10 measured levels of dangling bonds at Si and SiC under SiO₂, HSE06 was 0.58 eV off on average (28% of the gap). That failed our check, as it did no better between like cases than predicting no change. On Si its +1/0 levels were on average 0.31 eV too low (28%), and its 0/−1 levels 0.13 eV too high (12%). On SiC those of a C adatom over a second-layer C, which may not be the measured centre, were 2.01 eV too high (62%). Against 46 measured levels of main-group defects in bulk crystals, placed in the middle of such stacks' channels, HSE06 gave a value for 43, and was 0.13 eV off on average (7% of the gap). That missed our marks, but beat predicting no change between like cases. Against 24 measured levels of transition metals placed likewise, HSE06 was 0.18 eV off on average (13% of the gap). That passed our check. Against 9 measured levels in insulators, which are less surely assigned, HSE06 gave a value for 7, and was 0.54 eV off on average (8% of the insulator's calculated gap), mostly too low. That missed our marks, but beat predicting no change between like cases. Against 36 measured valence offsets at insulators, HSE06 was 0.73 eV off on average (36% of their size), mostly too low. That missed our marks, but beat predicting no change between like cases. HSE06's isotropic hyperfine couplings were a median of 22% from 9 measured ones. That missed our marks, but beat predicting no change between like cases. On SiO₂ on strained Si₀.₇₅Ge₀.₂₅(001): The disorder of so small a cell leaves a built-in field of about 0.5 V/nm in the film, in HSE06, which shifts its levels with depth. The alloy's order has two planes of pure Si and two of half Ge in turn, which a trend with depth will follow. The three planes beside interface 2 have no Ge."}, {"for": ["50%: a vacancy of O, with Si₀.₅Ge₀.₅"], "about": "Plane-wave PAW DFT, with waves that fade out about a cutoff of 510 eV and end at 561, the one k-point (¼, ¼, ¼) and 0.01 eV of Gaussian smearing. The meta-GGA r²SCAN and the screened hybrid HSE06 each relaxed all the atoms, at a fixed lattice. The learned potential PET-MAD proposed the forms. Each defect is in its lowest held charge, and a group such as OH is whole unless a note says otherwise. A layer's band edges are calculated apart, in the same functional on a k-mesh, and lined up by the potential at its inner atoms. They are the bulk material's, and lack a thin layer's confinement, though a monolayer's are those of the lone sheet. A crystal's have r²SCAN's shift from spin–orbit coupling, which nothing else has, and a glass's lie in the tails of its bands. Against 10 measured activation energies of H₂'s reaction with dangling bonds and of the H's loss, with zero-point terms, HSE06 was 0.35 eV off on average (16% of their size). That missed our marks, but beat predicting no change between like cases. The others' mean misses were: HISS 0.36 eV (17%), r²SCAN 0.39 eV (18%). At the Si and Ge of a channel, its barriers counted from H₂ in the gas were on average 0.33 eV too low (21%), and its energies to free an H atom 0.48 eV too high (18%). Some of the measured barriers count from H₂ dissolved in the oxide, which could move that first error by 0.1 eV (6%) either way. Those are all in Si, SiGe, SiC or SiO₂, and no other material's, passivant's or step's energy was checked. r²SCAN's anharmonic X–H stretches were on average 2.6% from 12 measured ones, some of them on free surfaces. That failed our check, as it did no better between like cases than predicting no change. Against 10 measured levels of dangling bonds at Si and SiC under SiO₂, HSE06 was 0.58 eV off on average (28% of the gap). That failed our check, as it did no better between like cases than predicting no change. On Si its +1/0 levels were on average 0.31 eV too low (28%), and its 0/−1 levels 0.13 eV too high (12%). On SiC those of a C adatom over a second-layer C, which may not be the measured centre, were 2.01 eV too high (62%). Against 46 measured levels of main-group defects in bulk crystals, placed in the middle of such stacks' channels, HSE06 gave a value for 43, and was 0.13 eV off on average (7% of the gap). That missed our marks, but beat predicting no change between like cases. Against 24 measured levels of transition metals placed likewise, HSE06 was 0.18 eV off on average (13% of the gap). That passed our check. Against 9 measured levels in insulators, which are less surely assigned, HSE06 gave a value for 7, and was 0.54 eV off on average (8% of the insulator's calculated gap), mostly too low. That missed our marks, but beat predicting no change between like cases. Against 36 measured valence offsets at insulators, HSE06 was 0.73 eV off on average (36% of their size), mostly too low. That missed our marks, but beat predicting no change between like cases. HSE06's isotropic hyperfine couplings were a median of 22% from 9 measured ones. That missed our marks, but beat predicting no change between like cases. For SiO₂ on strained Si₀.₅Ge₀.₅(001), the HSE06 barrier for electrons from Si₀.₅Ge₀.₅ into amorphous SiO₂, as a mean over its interfaces, is 0.70 eV (23%) under one laboratory's measurement. On SiO₂ on strained Si₀.₅Ge₀.₅(001): The disorder of so small a cell leaves a built-in field of about 0.5 V/nm in the film, in HSE06, which shifts its levels with depth."}], "members": [{"member": "0%: a vacancy of O, with Si", "note": "In HSE06 these two charges are never the lowest together. With the passivant: In HSE06 these atoms have left their sites in the clean stack, by up to 2.2 Å: in charge +1, N209. The energies and levels of such a charge include that rearrangement.", "HSE06": 0.37, "HISS": 0.52, "TASK": 0.15, "r²SCAN": 0.2}, {"member": "25%: a vacancy of O, with Si₀.₇₅Ge₀.₂₅", "note": "In HSE06 these two charges are never the lowest together. In HSE06's charge +1 the passivated vacancy has moved or spread, by the test that the bare one has. Such a charge's energies and levels include that rearrangement.", "HSE06": 0.06, "HISS": 0.28, "TASK": -0.26, "r²SCAN": -0.13}, {"member": "50%: a vacancy of O, with Si₀.₅Ge₀.₅", "HSE06": -0.18, "HISS": 0.01, "TASK": -0.48, "r²SCAN": -0.35}], "agreement": {"margin": 0.05, "HISS against HSE06": {"on_each_member's_sign": {"agree": 2, "disagree": 0, "too_close_to_tell": 1}, "on_each_pair's_order": {"agree": 3, "disagree": 0}, "mean_difference": 0.187, "mean_absolute_difference_as_percent_of_the_mean_size": 91.8, "mean_absolute_difference_in_changes_between_members_as_percent_of_their_mean_size": 12.7}, "TASK against HSE06": {"on_each_member's_sign": {"agree": 2, "disagree": 1}, "on_each_pair's_order": {"agree": 3, "disagree": 0}, "mean_difference": -0.28, "mean_absolute_difference_as_percent_of_the_mean_size": 137.7, "mean_absolute_difference_in_changes_between_members_as_percent_of_their_mean_size": 18.2}, "r²SCAN against HSE06": {"on_each_member's_sign": {"agree": 2, "disagree": 1}, "on_each_pair's_order": {"agree": 3, "disagree": 0}, "mean_difference": -0.177, "mean_absolute_difference_as_percent_of_the_mean_size": 86.9, "mean_absolute_difference_in_changes_between_members_as_percent_of_their_mean_size": 3.6}}}]}